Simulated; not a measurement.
{"formula": "MgV2Ir3", "space_group": "P4/mmm", "property": "magnetic ground state among collinear orders", "method": {"name": "r²SCAN", "program": "dft", "known_error": "On metals of V to Ni other than oxides and halides in our tests, it told rightly whether a magnet has a net moment or is an antiferromagnet in 82 of 96, made strong magnets' net moments 14% too large on average, and gave moments to 13 of 22 that have no magnetic order. Its competing phases and elements may have used any of our builds. Put on one zero, their energies agreed within 0.13 meV per atom in nine of ten, but about one magnetic run in fifty ended in another state."}, "notes": ["The moments are spins alone, and a site's is that within a sphere whose radius is about 0.4 of its atom's shortest bond.", "A label such as Ir1 counts that element's sites, in the structure's order.", "The values with spin–orbit coupling rest on a further run, with no atom moved and the spins started along c. All the others leave it out.", "Plain r²SCAN's moments in the antiferromagnetic metals that we tested were about right where the measured ones are large, but 1 to 2 μB too high where those are about 2 μB or less. Plain r²SCAN also gives moments, small or large, to many metals that have no magnetic order."], "caution": "Some of these results are doubtful; see the notes after them.", "values": {"magnetic_order": "antiferromagnetic", "kind_of_order_is_decided_in_this_method": true, "net_moment_μB_per_formula_unit": 0.0, "site_moments_μB": {"V": [0.81, -0.81], "Ir1": [0.05, -0.05], "Ir2": [0.05, -0.05]}, "with_spin_orbit": {"sizes_of_spin_moments_μB": {"V": 0.79}}, "without_it_on_the_same_k_points": {"sizes_of_spin_moments_μB": {"V": 0.8}}, "list_of_orders": [{"order": "the ground state's order (spins opposed in none of the V–V pairs at 2.84 Å, none at 3.56 Å and all at 7.01 Å)", "energy_meV_per_magnetic_atom": -8.7}, {"order": "spins opposed in none of the V–V pairs at 2.84 Å, all at 3.56 Å and all at 7.01 Å", "energy_meV_per_magnetic_atom": -6.1}, {"order": "spins opposed in none of the V–V pairs at 2.84 Å, all at 3.56 Å and none at 7.01 Å", "energy_meV_per_magnetic_atom": -3.1}, {"order": "parallel spins", "energy_meV_per_magnetic_atom": 0}]}, "structure": {"cell": {"a": 2.839, "c": 10.571}, "sites": [["Mg", "1a", 0, 0, 0], ["V", "2g", 0, 0, 0.3314], ["Ir", "1d", 0.5, 0.5, 0.5], ["Ir", "2h", 0.5, 0.5, 0.181]], "relaxed_in": "r²SCAN", "starting_structure": "a calculated one from the Alexandria database"}, "ground_state": {"method": "r²SCAN", "program": "dft", "energy_above_hull_meV_per_atom": 22}, "notes_on_the_results": {"notes": ["By their coarse meshes of k-points, the list's energies can be several meV off.", "Spins are parallel out to 6.70 Å, and opposed in all of the V–V pairs at 7.01 Å and in none at 7.28 Å. The spins form (001) layers 3.6 to 7.0 Å apart, two up and two down.", "This is the lowest state found from 13 collinear starts. The list's distances and energies, per V, are from rougher runs with fewer k-points, on the structure relaxed from parallel spins. With the full k-points, and relaxed only where that promised a gain, this state lies 6.4 meV per V below parallel spins. Relaxing this order promised next to no gain, so its structure is the one to which the parallel start relaxed. The list leaves out further states, from +28 up."]}}